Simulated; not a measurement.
{"formula": "Ti3Pd2Al", "space_group": "Cmmm", "property": "magnetic ground state among collinear orders", "method": {"name": "r²SCAN", "program": "dft", "known_error": "On metals with no moment on V to Ni or in an f shell in our tests, it told rightly whether a magnet has a net moment or is an antiferromagnet in 4 of 7, gave moments to 7 of 18 that have no magnetic order, and made weak magnets' moments several times too large. Its competing phases and elements may have used any of our builds. Put on one zero, their energies agreed within 0.13 meV per atom in nine of ten, but about one magnetic run in fifty ended in another state."}, "notes": ["The moments are spins alone, and a site's is that within a sphere whose radius is about 0.4 of its atom's shortest bond.", "A label such as Ti1 counts that element's sites, in the structure's order.", "r²SCAN can give a metal moments that are too large, or that the real one lacks, and can choose the wrong order."], "caution": "Some of these results are doubtful; see the notes after them.", "values": {"magnetic_order": "antiferromagnetic", "kind_of_order_is_decided_in_this_method": true, "net_moment_μB_per_formula_unit": 0.0, "site_moments_μB": {"Ti1": [0.63, -0.63], "Ti2": [0.71, -0.71]}, "list_of_orders": [{"order": "the ground state's order (spins opposed in none of the Ti2–Ti2 pairs at 2.74 Å, none of the Ti1–Ti2 pairs at 2.79 Å and all of the Ti1–Ti1 pairs at 4.06 Å)", "energy_meV_per_magnetic_atom": -3.4}, {"order": "parallel spins", "energy_meV_per_magnetic_atom": 0}, {"order": "spins opposed in all of the Ti2–Ti2 pairs at 2.74 Å, none of the Ti1–Ti2 pairs at 2.79 Å and none of the Ti1–Ti1 pairs at 4.06 Å", "energy_meV_per_magnetic_atom": 1.9}]}, "structure": {"cell": {"a": 3.903, "b": 11.817, "c": 4.064}, "sites": [["Ti", "2a", 0, 0, 0], ["Ti", "4i", 0, 0.3313, 0], ["Pd", "4j", 0, 0.1625, 0.5], ["Al", "2c", 0.5, 0, 0.5]], "relaxed_in": "r²SCAN", "starting_structure": "a calculated one from the Alexandria database"}, "ground_state": {"method": "r²SCAN", "program": "dft", "energy_above_hull_meV_per_atom": 41}, "notes_on_the_results": {"notes": ["By their coarse meshes of k-points, the list's energies can be several meV off.", "Spins are parallel out to 3.99 Å, and opposed in all of the Ti1–Ti1 pairs at 4.06 Å and in all of the Ti2–Ti2 pairs at 4.06 Å. The spins form alternating (001) layers, 4.1 Å apart.", "This is the lowest state found from 15 collinear starts. The list's distances and energies, per Ti, are from rougher runs with fewer k-points, on the structure relaxed from parallel spins. With the full k-points, and relaxed only where that promised a gain, this state lies 5.9 meV per Ti below parallel spins. Relaxing this order promised next to no gain, so its structure is the one to which the parallel start relaxed. The list leaves out further states, from +2.6 up."]}}